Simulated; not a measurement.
{"formula": "AgIn2Po3At", "space_group": "Cm", "property": "Bader charges", "method": {"name": "r²SCAN+rVV10, with Bader's analysis of the density", "program": "our DFT code", "known_error": "In our tests on over 100 crystals, our DFT code's and VASP's mean charges of an element differed by 0.01 e in the median, and by about 0.3 e at most, in perchlorates, where our DFT code's match a calculation with all the electrons."}, "notes": ["Sites are numbered by element in the order of the structure's list, and are given only where an element's atoms differ by 0.05 e or more.", "A Bader charge is not an oxidation state: in a salt it's usually smaller, and in an alloy it also counts how the atoms share the space.", "Our own script averages the atoms' charges, and gives any maximum of the density on a bond between two like atoms of a non-metal or metalloid to those atoms.", "The values leave out spin–orbit coupling.", "The remaining notes are on the crystal's structure and ground state.", "Nearly all the compounds of At and Po from which the hull is built are copies of like elements' compounds, so a missing competing phase is likelier than usual.", "Spin–orbit coupling, left out unless a result names it, is strong in At. In our r²SCAN tests it raised four astatides' formation energies by 0.2 eV per At atom, lowered KAtF₄'s by as much, and narrowed the astatides' gaps by up to 0.9 eV.", "Without spin–orbit coupling, the gap in r²SCAN+rVV10 of a compound of Pb, Bi or Po can be far wider than the real one, as it is in PbTe and Bi₂Te₃.", "With spin–orbit coupling a gap in r²SCAN+rVV10 is usually too narrow, so it needn't be nearer the real one than the gap without."], "structure": {"cell": {"a": 15.025, "b": 4.562, "c": 8.051, "beta": 100.87}, "sites": [["Ag", "2a", 0, 0, 0], ["In", "2a", 0.2505, 0, 0.6907], ["In", "2a", 0.4921, 0, 0.4628], ["Po", "2a", 0.4438, 0, 0.7929], ["Po", "2a", 0.6873, 0, 0.4699], ["Po", "2a", 0.9098, 0, 0.2734], ["At", "2a", 0.1966, 0, 0.0165]], "relaxed_in": "r²SCAN+rVV10", "starting_structure": "a guess, made by putting other elements into another crystal's structure, with its cell estimated from like compounds, by learned potentials and a fit to DFT's volumes"}, "values": {"mean_charges_e": {"Ag": 0.08, "In": 0.67, "Po": -0.36, "At": -0.35}, "charges_of_unlike_sites_e": {"In1": 0.72, "In2": 0.62}, "mean_basin_volumes_Å3": {"Ag": 27.0, "In": 27.1, "Po": 45.7, "At": 52.6}}, "ground_state": {"method": "r²SCAN+rVV10", "program": "our DFT code", "energy_above_hull_meV_per_atom": 38, "magnetic_order": "none"}, "run_times": {"this_property": ["Our DFT code, r²SCAN+rVV10 single point with Bader charges (7 atoms, 128 k-points): 67 s on 4 vCPUs (Intel Xeon)."]}}